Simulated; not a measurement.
{"formula": "Sc2ZrCu4Si4", "space_group": "Immm", "property": "Bader charges", "method": {"name": "r²SCAN, with Bader's analysis of the density", "program": "our DFT code", "known_error": "In our tests on over 100 crystals, our DFT code's and VASP's mean charges of an element differed by 0.01 e in the median, and by about 0.3 e at most, in perchlorates, where our DFT code's match a calculation with all the electrons."}, "notes": ["Sites are numbered by element in the order of the structure's list, and are given only where an element's atoms differ by 0.05 e or more.", "A Bader charge is not an oxidation state: in a salt it's usually smaller, and in an alloy it also counts how the atoms share the space.", "Our own script averages the atoms' charges, and gives any maximum of the density on a bond between two like atoms of a non-metal or metalloid to those atoms.", "Electrons between the atoms, as in an electride, count as an atom's unless the density has a maximum there."], "values": {"mean_charges_e": {"Sc": 1.56, "Zr": 1.54, "Cu": -0.39, "Si": -0.77}, "charges_of_unlike_sites_e": {"Si1": -1.03, "Si2": -0.51}, "mean_basin_volumes_Å3": {"Sc": 10.6, "Zr": 14.8, "Cu": 13.6, "Si": 18.1}}, "structure": {"cell": {"a": 3.942, "b": 6.375, "c": 12.977}, "sites": [["Sc", "4i", 0, 0, 0.3738], ["Zr", "2b", 0, 0.5, 0.5], ["Cu", "8l", 0, 0.1931, 0.1712], ["Si", "4g", 0, 0.3117, 0], ["Si", "4j", 0.5, 0, 0.2169]], "relaxed_in": "r²SCAN", "starting_structure": "a calculated one from the Open Quantum Materials Database"}, "ground_state": {"method": "r²SCAN", "program": "our DFT code", "energy_above_hull_meV_per_atom": 0, "magnetic_order": "none"}, "run_times": {"this_property": ["Our DFT code, r²SCAN single point with Bader charges (11 atoms, 512 k-points): 39 s on 4 vCPUs (AMD EPYC)."]}}